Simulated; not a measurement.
{"formula": "Ru2Zn3Sn2", "space_group": "Pnma", "property": "relaxed structure and formation energy", "method": {"name": "r²SCAN", "program": "dft", "known_error": "On alloys and other crystals with few anions or none in our tests, it missed measured formation enthalpies by 0.05 eV per atom and volumes by 1.5% on average. Its competing phases and elements may have used one too. Put on one zero, their energies agreed within 0.13 meV per atom in nine of ten, but about one magnetic run in fifty ended in another state."}, "notes": ["A learned potential took the relaxation's first steps, and DFT finished it. No distortion of lower symmetry was looked for, except any that an order of spins or orbitals brings, so the crystal may be unstable against one.", "The values with spin–orbit coupling rest on a further run, with no atom moved. All the others leave it out.", "The hull is built from a list of measured and predicted phases of these elements, in the same method. Most of those were relaxed by a learned potential and then loosely by DFT, which in a few left the potential's cell as it was.", "In our tests the cohesive energies of 22 transition metals missed by 0.4 eV per atom on average, and a compound carries its elements' errors in proportion.", "The states at the Fermi level are averaged over about 0.1 eV.", "A label such as Ru1 counts that element's sites, in the structure's order.", "The formation energy is relative to hcp Ru, hcp Zn and grey Sn.", "Our list of phases has no other structure of this formula, so none was compared.", "r²SCAN puts grey tin, the reference for Sn, about 0.1 eV per atom too far below white tin, the metal (against the real difference in Mehl et al., arXiv:2010.07168). So a metal's formation energy can be about 0.1 eV too high for each Sn atom, as our fit to measured intermetallics also finds, with a wide scatter. That changes its energy above the hull only where elemental Sn is a competing phase."], "structure": {"cell": {"a": 8.217, "b": 4.14, "c": 13.746}, "sites": [["Ru", "4c", 0.0416, 0.25, 0.1446], ["Ru", "4c", 0.1497, 0.25, 0.3693], ["Zn", "4c", 0.1576, 0.25, 0.8681], ["Zn", "4c", 0.4118, 0.25, 0.7576], ["Zn", "4c", 0.4634, 0.25, 0.9604], ["Sn", "4c", 0.3451, 0.25, 0.1963], ["Sn", "4c", 0.3539, 0.25, 0.5226]], "relaxed_in": "r²SCAN", "before_relaxation": {"source": "a measured one from the Crystallography Open Database", "space_group": "Pnma", "cell": {"a": 8.222, "b": 4.193, "c": 13.625}, "sites": [["Ru", "4c", 0.0423, 0.25, 0.1411], ["Ru", "4c", 0.1522, 0.25, 0.3689], ["Zn", "4c", 0.1576, 0.25, 0.8705], ["Zn", "4c", 0.4101, 0.25, 0.7557], ["Zn", "4c", 0.4655, 0.25, 0.9585], ["Sn", "4c", 0.3469, 0.25, 0.1962], ["Sn", "4c", 0.3498, 0.25, 0.5246]]}}, "values": {"formation_energy_eV_per_atom": -0.186, "energy_above_hull_meV_per_atom": 0, "cohesive_energy_eV_per_atom": 3.55, "band_gap_eV": 0.0, "states_at_fermi_level_per_eV_per_atom": 0.26, "unenhanced_sommerfeld_coefficient_mJ_per_K2_per_mol_of_atoms": 0.62, "density_g_per_cm3": 9.03, "volume_Å3_per_atom": 16.7, "magnetic_order": "none", "formation_energy_with_spin_orbit_eV_per_atom": -0.184, "band_gap_with_spin_orbit_eV": 0.0, "states_at_fermi_level_with_spin_orbit_per_eV_per_atom": 0.27, "dimensions_of_bonding": 3, "is_polar": false, "nearest_neighbours_Å": {"Zn–Zn": 2.41, "Ru–Sn": 2.59, "Ru–Zn": 2.59}, "neighbours": {"Ru1": "5 Sn at 2.59 to 2.80 Å, 4 Zn (2 at 2.62 and 2 at 2.65 Å) and 2 Ru at 3.21 and 3.23 Å", "Ru2": "7 Zn at 2.59 to 2.80 Å, 3 Sn (1 at 2.66, 1 at 2.69 and 1 at 2.87 Å) and 2 Ru at 3.21 and 3.23 Å", "Zn1 and Zn2": "3 Zn at 2.58 to 2.82 Å, 4 Ru at 2.61 to 2.65 Å and 5 Sn at 2.91 to 3.27 Å", "Zn3": "4 Zn (2 at 2.41, 1 at 2.81 and 1 at 2.82 Å), 3 Ru (2 at 2.59 and 1 at 2.80 Å) and 6 Sn (1 at 3.22, 3 at 3.38 and 2 at 3.44 Å)", "Sn1": "4 Ru at 2.59 to 2.87 Å and 6 Zn (2 at 2.95, 2 at 3.07 and 2 at 3.14 Å)", "Sn2": "4 Ru (1 at 2.69, 1 at 2.77 and 2 at 2.80 Å), 7 Zn at 2.91 to 3.44 Å and 2 Sn at 3.23 Å"}, "lowest_mixture_of_other_formulas": [{"formula": "RuZn3", "space_group": "I4/mmm", "share_of_atoms": 0.571, "formation_energy_eV_per_atom": -0.175, "structure_is_from": "the Materials Project"}, {"formula": "Ru3Sn7", "space_group": "Im-3m", "share_of_atoms": 0.286, "formation_energy_eV_per_atom": -0.166, "structure_is_from": "the Materials Project"}, {"formula": "Ru2Sn3", "space_group": "P-4c2", "share_of_atoms": 0.143, "formation_energy_eV_per_atom": -0.151, "structure_is_from": "the Materials Project"}], "energy_above_that_mixture_meV_per_atom": -17}, "measured": ["Measured at an unlisted temperature: a = 8.222 Å, b = 4.193 Å and c = 13.625 Å (Xiong et al., Inorganic Chemistry, 2011; COD 4324347). The relaxed volume is 0.5% smaller. In the measured cell, the relaxed fractional coordinates put every atom within 0.05 Å of its measured place.", "Measured: volume 16.77 Å³/atom (293 K, diffraction)."], "notes_on_the_results": {"notes": ["The relaxed crystal is itself among the listed phases, one from the Materials Project, and the Materials Project or the COD lists a sample in its space group.", "No lower state came from starting with parallel spins."]}, "run_times": {"relaxation_and_ground_state": ["The learned potential PET-MAD, first guess at the structure, which DFT may not use (28 atoms): 14 s on 4 vCPUs (AMD EPYC).", "r²SCAN single point (28 atoms, 30 k-points, spin-polarised): 67 s on 4 vCPUs (AMD EPYC).", "r²SCAN single point, 4 runs (28 atoms): from 12 s (72 k-points, light settings) to 29 s (180 k-points) on 16 vCPUs (AMD EPYC), summing to 89 s.", "r²SCAN relaxation (28 atoms, 84 k-points, 5 steps): 33 s on 16 vCPUs (AMD EPYC).", "r²SCAN single point with band energies (28 atoms, 120 k-points, bands at 112 k-points): 50 s on 16 vCPUs (AMD EPYC).", "r²SCAN single point with density of states (28 atoms, 48 k-points, 384-point k-mesh for the density of states): 34 s on 16 vCPUs (AMD EPYC).", "r²SCAN+SOC single point with density of states (28 atoms, 48 k-points, 384-point k-mesh for the density of states): 1.9 min on 16 vCPUs (AMD EPYC).", "Together these used 91 vCPU-minutes."]}}